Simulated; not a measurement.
{"property": "capture of carriers at a defect's level", "host": "anatase TiO₂", "formula": "TiO2", "space_group": "I4_1/amd", "defect": "Mn on a site of Ti", "symbol": "Mn_Ti", "level": "(+1/0)", "series": ["Capture at the levels of Mn_Ti in anatase TiO₂", "Capture at the (+1/0) level of Mn_Ti in anatase TiO₂, alone and with a neighbouring defect", "Capture at the (+1/0) level of defects on a site of Ti in anatase TiO₂", "Capture at the (+1/0) level of Mn on a cation's site, in several hosts"], "method": "Every value is calculated by DFT, and not measured, in our plane-wave PAW DFT code. Each is under its method's name: the screened hybrid HSE06; DD-r²SCAN, which is r²SCAN with a share of 1/ε∞ = 0.166 of unscreened exact exchange; the middle-range hybrid HISS; or plain r²SCAN, whose gap is too narrow. The cell has 162 sites, on r²SCAN's lattice, with one mean-value k-point and smooth cutoffs centred on 510 eV (HSE06 and HISS) and 540 eV (DD-r²SCAN and r²SCAN). Each charge's start came from a search of many sites, shapes and spins in r²SCAN and HSE06. HSE06 relaxed those starts. To find two states that a downhill path joins, one charge's structure is then given the other charge and relaxed. Each method relaxed both states at those spins, and followed each along the line through the minima, with closed shells kept unpolarised. Lower electronic states were searched for at both minima's structures, and not at the other points. The points take a looser SCF tolerance than the default, which moved a test's energy by under 0.2 meV. Where the carrier leaves its orbital on the defect, the difference of the two curves is extended as a straight line. Levels have Kumagai and Oba's correction (Phys. Rev. B 89, 195205), and count from that method's own band edges. The ions beyond the cell are added, as a second vibration that a point charge displaces, to the relaxation energies, Huang–Rhys factors, light, barriers and cross-sections. Cross-sections follow Alkauskas, Yan and Van de Walle (Phys. Rev. B 90, 075202), on each method's anharmonic curves. All take HSE06's electron–phonon coupling with the bands within 26 meV of the edge, uncorrected for the cell's charge, and a point charge's Sommerfeld factor at HSE06's harmonic mean mass. That analysis is by our own code. There is no spin–orbit coupling, dispersion term, vibrational entropy or narrowing of the gap by vibrations.", "lab_check": {"result": "This kind missed most of the marks that were set before it was compared with measurements. Only its levels passed. The figures are HSE06's, mostly for Si, Ge and GaN, and no gate oxide or silicon nitride was checked.", "levels": "Passed in HSE06 and DD-r²SCAN, and missed in the other two. 55 of 57 were found, and missed by 0.13 eV on average (10% of the gap), and by up to 0.67. DD-r²SCAN's missed by 0.13, HISS's by 0.18 and r²SCAN's by 0.28. Differences within a host missed by 0.14 eV, which is 90% of their mean size, though those over 0.2 eV had the right sign in 93% of pairs. The only three in oxides (Ga₂O₃ and ZnO) were all about 0.4 eV too shallow (34 to 71% of their depth). HSE06's gaps of GaN and AlN are 8% too narrow, and the other hybrids' 5 to 16% too wide. Oxides' gaps may be further off.", "relaxation_energies": "Missed. 20 were too large by 0.17 eV on average (53% of the measured mean), as an offset and not a factor, and the other hybrids' were larger still. In GaN about 0.07 eV of that comes from how the measured ones are defined. Changes within a host were good to 28%, and those over 0.1 eV had the right sign in 96% of pairs. Ten phonon energies were 37% too low, largely as they leave out the ions beyond the cell.", "light": "Missed. All 16 energies were too low, by 0.45 eV on average (17%; DD-r²SCAN's missed by 12% and HISS's by 11%) and by up to 1.3 in ZnO, though changes over 0.2 eV within a host all had the right sign. Ten widths in GaN were within 11% on average, but their order was unreliable.", "cross_sections": "Missed badly. 30 of 44 got a value. The 16 that release under three times their relaxation energy were off by a median factor of 10, and by up to 10⁵. The other 14 were off by a median factor of about 6,000, and by up to 10¹⁰ or more, nearly all too low, as were all 7 at attractive centres.", "barriers": "Missed. The cross-sections' own had a value for only 11, which missed by 0.02 eV on average, or as much as their size. Of the 16 classical barriers on the curves, 8 were under 0.1 eV, and the rest were 0.12 to 2.3 eV. So a high barrier or a small cross-section here doesn't show that the real capture is slow."}, "known_error": "A random sample, of 69 levels of 25 defects, was repeated in HSE06 in a cell about twice as large, at one k-point. In gaps over 2 eV the levels moved by 0.3% of the gap on average, the relaxation energies by 1.5% of their mean and the barriers by 5% of theirs. In narrower gaps those were 1.3%, 7% and 27%, the last mostly in a few cases. Cross-sections typically moved under twofold, but at worst by over 10⁵ (in Ge). By the later, fuller set of those repeats, about one in nine distances between the minima, and one in seven Huang–Rhys factors, moved by 10% or more. Searching 26 crossings in all coordinates changed their barriers by about 20% of their mean, and lowered 5 by over 0.1 eV. In a small cell, VASP's HSE06 repeated 172 sums of the two relaxation energies to 0.3% of their mean in the wider gaps, and to 0.5% in the narrower. In one more it ended in another electronic state, and was 55% higher. A barrier that rests on an extended curve is rough. Searching 47 defects again, with three times the random moves, found a state that was over 0.1 eV lower at 5 of their 154 stable charges (3%), all in oxides.", "definitions": "Q is the mass-weighted distance along the straight line from the higher charge's minimum (x = 0) to the lower's (x = 1). A charge's relaxation energy is its energy at the other's structure above its own minimum. Its phonon energy is from the cell's curvature along Q about that minimum, and its Huang–Rhys factor counts the phonons in its relaxation. A barrier on the curves is the least classical energy at which the two states meet, with the carrier at its band's edge. Tunnelling or a crossing off the line can make a real activation energy far lower, and a repulsive centre's field adds to it. Marcus's is (released − λ)²/4λ, for the mean relaxation energy λ, where the two are within twofold. A capture is inverted if it releases more than the final charge's relaxation energy. Light's energies are vertical ones, between the level and that band's edge. They're given where they lie in the gap and both charges keep the carrier on the defect, and don't show that it glows. A width is at half height, for a Gaussian. It takes one vibration along the line for all those in the cell, and so is narrower than they would give wherever soft and stiff ones both take part. A cross-section is for direct capture by many phonons alone, into one final structure, and is the coefficient over √(3kT/m), with the density-of-states mass. It leaves out capture through excited or hydrogen-like states, other vibrations, Auger capture and light, so a real one can be far larger. The carrier is taken to be in its band, though many oxides trap holes by themselves. A host's atom between the sites, with an empty site beside it, has sometimes just swung aside by about 1 Å, with its bonds whole. A small v is a vacancy.", "notes_with_values_in_HSE06_unless_they_name_another_method": ["In this host HSE06 traps a hole with no defect, about 0.51 eV from its band's edge. So a defect binds one only by as much as its level is deeper than that.", "Some of these results are doubtful; see the notes after them."], "band_gap_eV": {"HSE06": 3.68, "DD-r²SCAN": 3.97, "HISS": 4.47, "r²SCAN": 2.52}, "level_above_valence_band_eV": {"HSE06": 0.71, "DD-r²SCAN": 0.91, "HISS": 1.27, "r²SCAN": 0.07}, "distance_between_the_minima_u½Å": {"HSE06": 2.37, "DD-r²SCAN": 2.36, "HISS": 2.43, "r²SCAN": 2.0}, "longest_move_of_an_atom_Å": {"HSE06": 0.24, "DD-r²SCAN": 0.24, "HISS": 0.25, "r²SCAN": 0.2}, "part_of_each_relaxation_energy_from_ions_beyond_the_cell_eV": 0.24, "states": [{"charge": 1, "net_spin_μB": 2, "structure_in_HSE06": "One Mn lies on a 6-fold site of Ti, with 6 O at 1.85 to 1.90 Å.", "relaxation_is_a_rough_one_from_an_extended_curve_in": "HSE06, DD-r²SCAN and r²SCAN", "relaxation_energy_eV": {"HSE06": 1.18, "DD-r²SCAN": 1.21, "HISS": 1.47, "r²SCAN": 0.7}, "phonon_energy_meV": {"HSE06": 38, "DD-r²SCAN": 38, "HISS": 40, "r²SCAN": 33}, "Huang_Rhys_factor": {"HSE06": 27.0, "DD-r²SCAN": 28.0, "HISS": 33.0, "r²SCAN": 16.0}}, {"charge": 0, "net_spin_μB": 3, "structure_in_HSE06": "One Mn lies on a 6-fold site of Ti, with 6 O at 1.89 to 1.90 Å.", "relaxation_energy_eV": {"HSE06": 1.36, "DD-r²SCAN": 1.37, "HISS": 1.53, "r²SCAN": 1.0}, "phonon_energy_meV": {"HSE06": 47, "DD-r²SCAN": 47, "HISS": 49, "r²SCAN": 45}, "Huang_Rhys_factor": {"HSE06": 26.0, "DD-r²SCAN": 26.0, "HISS": 29.0, "r²SCAN": 19.0}}], "electron_capture": {"reaction": "Mn_Ti(+1) + e⁻ → Mn_Ti(0)", "centre": "attractive", "energy_released_eV": {"HSE06": 2.96, "DD-r²SCAN": 3.06, "HISS": 3.2, "r²SCAN": 2.45}, "Marcus's_barrier_eV": {"HSE06": 0.57, "DD-r²SCAN": 0.61, "HISS": 0.48, "r²SCAN": 0.76}, "emitted_light_eV": {"HSE06": 1.61, "DD-r²SCAN": 1.69, "HISS": 1.67, "r²SCAN": 1.46}, "its_width_at_0_K_eV": {"HSE06": 0.59, "DD-r²SCAN": 0.6, "HISS": 0.62, "r²SCAN": 0.54}, "doubts_on_the_cross_section": "An attractive centre often captures much faster through its hydrogen-like states.", "direct_multiphonon_cross_section_at_300_K_cm²": {"HSE06": 2e-21, "DD-r²SCAN": 7.6e-22, "HISS": 1.9e-21, "r²SCAN": 3e-21}, "its_range_among_the_hybrids_in_decades": 0.4, "in_HSE06": {"coupling_eV_per_u½Å": 0.0094, "coupling_taken_at": "Mn_Ti(+1)", "Sommerfeld_factor_at_300_K": 2.9, "coefficient_at_300_K_cm³_per_s": 2.5e-14, "cross_section_cm²": {"150 K": 4.8e-22, "450 K": 1.1e-20}, "its_activation_energy_near_300_K_eV": 0.09}}, "hole_capture": {"reaction": "Mn_Ti(0) + h⁺ → Mn_Ti(+1)", "centre": "neutral", "energy_released_eV": {"HSE06": 0.71, "DD-r²SCAN": 0.91, "HISS": 1.27, "r²SCAN": 0.07}, "barrier_rests_on_an_extended_curve_in": "HSE06, DD-r²SCAN and r²SCAN", "barrier_on_the_curves_eV": {"HSE06": 0.06, "DD-r²SCAN": 0.02, "HISS": 0.01}, "Marcus's_barrier_eV": {"HSE06": 0.06, "DD-r²SCAN": 0.03, "HISS": 0.01, "r²SCAN": 0.18}, "absorbed_light_that_frees_the_carrier_eV": {"HSE06": 2.07, "DD-r²SCAN": 2.28, "HISS": 2.79, "r²SCAN": 1.07}, "direct_multiphonon_cross_section_at_300_K_cm²": {"HSE06": 1.5e-15, "DD-r²SCAN": 4.3e-15, "HISS": 6.7e-15, "r²SCAN": 1.7e-17}, "its_range_among_the_hybrids_in_decades": 0.6, "in_HSE06": {"coupling_eV_per_u½Å": 0.025, "coupling_taken_at": "Mn_Ti(+1)", "Sommerfeld_factor_at_300_K": 1.0, "coefficient_at_300_K_cm³_per_s": 1.4e-08, "cross_section_cm²": {"150 K": 1.6e-15, "450 K": 1.5e-15}, "its_activation_energy_near_300_K_eV": 0.0}}, "agreement_between_methods": {"the_level_lies": {"in the gap's lower half": "HSE06, DD-r²SCAN, HISS and r²SCAN"}, "the_lower_barrier_on_the_curves_is": {"the hole's": "HSE06, DD-r²SCAN, HISS and r²SCAN"}, "the_electron's_capture_is": {"inverted": "HSE06, DD-r²SCAN, HISS and r²SCAN"}, "the_hole's_capture_is": {"not inverted": "HSE06, DD-r²SCAN, HISS and r²SCAN"}, "range_of_λ_among_the_hybrids_as_percent_of_its_mean": 17}, "atoms_in_HSE06": {"orbital_that_takes_the_carrier": "By Löwdin's projections at x = 0.5 and one k-point, which can make like atoms differ, it has 73% on O5 (mostly p), and 2% on the half of the atoms that is furthest from the defect.", "bonds_and_near_distances_that_change_most_Å_from_+1_to_0": ["Ti1–O5 2.365 → 2.000", "Ti2–O5 2.125 → 1.923", "Ti2–O11 1.816 → 1.962", "O10–Ti1 1.854 → 1.984", "O7–Ti3 2.044 → 1.962", "Ti4–O12 1.877 → 1.948"], "columns": "atom | place at x = 0, in Å from the defect's middle | move to x = 1, in Å | moments at x = 0 and 1, in μB | Bader charges likewise", "nearest_atoms": ["Mn1 | 0.00 0.00 0.00 | -0.07 0.00 0.03 | 2.75 2.81 | 2.10 2.10", "O1 | 1.80 0.00 0.41 | 0.00 0.00 -0.01 | 0.04 0.02 | -1.16 -1.17", "O2 | 0.02 0.00 -1.88 | -0.09 0.00 0.02 | 0.02 0.02 | -1.15 -1.16", "O3 | -0.08 -1.86 -0.34 | 0.01 -0.01 0.00 | 0.01 0.02 | -1.17 -1.17", "O4 | -0.08 1.86 -0.34 | 0.01 0.01 0.01 | 0.01 0.02 | -1.17 -1.17", "O5 | -1.89 0.00 0.16 | -0.05 0.00 0.23 | -0.82 0.02 | -0.71 -1.17", "O6 | -0.12 0.00 1.89 | 0.05 0.00 0.03 | 0.02 0.02 | -1.17 -1.16", "Ti1 | -1.96 0.01 2.53 | 0.00 0.00 -0.13 | 0.00 0.01 | 2.43 2.45", "Ti2 | -4.00 0.00 -0.02 | 0.19 0.00 0.03 | 0.00 0.01 | 2.43 2.45", "O7 | -3.78 0.01 1.92 | -0.04 0.00 0.06 | -0.01 0.00 | -1.23 -1.23", "O8 | -3.79 -1.87 -0.38 | -0.06 -0.02 -0.01 | -0.03 0.00 | -1.22 -1.23", "O9 | -3.79 1.88 -0.38 | -0.06 0.02 -0.01 | -0.03 0.00 | -1.22 -1.23", "O10 | -1.96 0.00 4.38 | 0.01 0.00 0.00 | 0.00 0.00 | -1.20 -1.23", "O11 | -5.76 0.01 0.43 | 0.03 0.00 0.02 | 0.00 0.00 | -1.21 -1.23", "O12 | -9.52 0.01 0.46 | 0.01 0.00 0.00 | 0.00 0.00 | -1.22 -1.23", "Ti3 | -5.75 0.01 2.45 | 0.02 0.00 -0.04 | 0.00 0.00 | 2.45 2.45", "Ti4 | -7.70 0.00 0.02 | 0.08 0.00 0.02 | 0.00 0.00 | 2.45 2.45"]}, "curves_in_HSE06": {"columns": "x | Q in u½Å | the cell's energy in eV above its own minimum, of Mn_Ti(+1) | of Mn_Ti(0). Brackets mark a point that the curve leaves out, as one charge's electrons are changing their state there or before it, and a dash one that wasn't obtained.", "points": ["-1.59 | -3.78 | 2.626 | (5.760)", "-1.19 | -2.83 | 1.418 | 4.465", "-0.79 | -1.88 | 0.608 | 3.105", "-0.38 | -0.91 | 0.140 | 1.969", "0.00 | 0.00 | 0.000 | 1.112", "0.25 | 0.59 | 0.060 | 0.664", "0.50 | 1.19 | 0.238 | 0.315", "0.75 | 1.78 | 0.526 | 0.085", "1.00 | 2.37 | (0.766) | 0.000", "1.33 | 3.15 | (0.938) | 0.177", "1.59 | 3.77 | (1.382) | 0.638", "1.84 | 4.37 | – | 1.443", "2.08 | 4.94 | – | 2.652"]}, "host_crystal": {"primitive_cell_Å": ["-3.7775 0.0000 0.0000", "0.0000 -3.7775 0.0000", "1.8888 1.8888 4.7904"], "supercell_matrix": [[2, -1, 2], [1, -2, -2], [4, 1, 1]], "nearest_image_Å": 12.8, "means_over_directions_in_r²SCAN": {"optical_permittivity": 6.02, "static_permittivity": 47.8, "mean_longitudinal_optical_phonon_meV": 100}, "masses_of_one_band_and_valley_in_HSE06": {"electron": {"density_of_states": 0.86, "harmonic_mean": 0.61}, "hole": {"density_of_states": 1.5, "harmonic_mean": 1.4}}}, "notes_on_the_results": {"notes_with_values_in_HSE06_unless_they_name_another_method": ["The search for starts, in HSE06 or r²SCAN, met a state well under its own lowest Mn_Ti(+1), at this charge or another, in which the host had rearranged further or another defect had formed. That state wasn't taken as a start.", "In the search for starts Mn_Ti(+1) had another spin within 0.1 eV, so its spin is undecided.", "Mn_Ti(+1) has opposed moments, and may be a broken-symmetry stand-in for its true spin state.", "With no defect, this host traps two holes in HSE06 as an O–O bond, and this level is little deeper than that, if at all. "]}, "run_times": ["HSE06 relaxation and search for lower electronic states in our DFT code, 3 runs (162 atoms): 27 to 31 s each on one H100.", "HSE06 in our DFT code: both charges' relaxations, the points of both curves, and the searches for lower electronic states (162 atoms): 333 s on one H100.", "HSE06 relaxation of the perfect supercell, and band edges in the primitive cell, in our DFT code (162 atoms): 15 s on one H100.", "HSE06 electron–phonon couplings with the band edges in our DFT code (162 atoms): 128 s on one H100.", "DD-r²SCAN in our DFT code: both charges' relaxations, the points of both curves, and the searches for lower electronic states (162 atoms): 295 s on one H100.", "DD-r²SCAN relaxation of the perfect supercell, and band edges in the primitive cell, in our DFT code (162 atoms): 18 s on one H100.", "HISS in our DFT code: both charges' relaxations, the points of both curves, and the searches for lower electronic states (162 atoms): 341 s on one H100.", "HISS relaxation of the perfect supercell, and band edges in the primitive cell, in our DFT code (162 atoms): 43 s on one H100.", "r²SCAN in our DFT code: both charges' relaxations, the points of both curves, and the searches for lower electronic states (162 atoms): 1,057 s on 32 vCPUs (Intel Xeon 6975P-C).", "r²SCAN relaxation of the perfect supercell, and band edges in the primitive cell, in our DFT code (162 atoms): 27 s on 32 vCPUs (AMD EPYC 9755)."]}